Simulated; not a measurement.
{"formula": "Na3Y3PdO8", "space_group": "R-3m", "property": "refractive index and optical absorption", "method": {"name": "r²SCAN by independent particles, moved to HSE06's gap, without excitons, local fields, phonons or spin–orbit coupling", "program": "dft", "known_error": "In our tests on 54 crystals with direct gaps over 1.2 eV, it missed the refractive index measured below the gap by 3% on average, while Abbe numbers were about a quarter too high, and absorption near the edge was often only half the measured."}, "notes": ["If this gap lies between the filled and the empty d levels of Pd, excitations within that shell can absorb light far below it.", "The onsets share the error of HSE06's gap. We have no test on such crystals, and in our tests on nine compounds of Pd, Pt or Ir without moments, none an oxide, fluoride or chloride, HSE06 missed the measured gap by 0.3 eV on average, either way.", "Coordinates of k are in the reciprocal axes of the conventional cell.", "The remaining notes are on the crystal's structure and ground state.", "In our tests on compounds of Rh, Ir, Pd, Pt or Au with oxygen or a halogen, the gap in r²SCAN was typically 30 to 50% narrower than HSE06's, which may itself be too wide."], "values": {"refractive_index_at_long_wavelengths": 1.95, "electronic_permittivity": 3.82, "refractive_index_at_589_nm": 2.02, "refractive_index_at_589_nm_by_polarisation": {"across c": 2.08, "along c": 1.89}, "birefringence_at_long_wavelengths": 0.168, "birefringence_at_589_nm": 0.194, "abbe_number": 19, "onset_of_direct_absorption_at_1_per_μm_eV": 3.74, "onset_above_band_gap_eV": 0.52, "onset_of_direct_absorption_at_10_per_μm_eV": 4.23, "direct_absorption_at_589_nm_per_μm": 0, "efficiency_of_an_ideal_solar_cell_0.5_μm_thick_by_direct_absorption_percent": 0.7}, "structure": {"cell": {"a": 6.651, "c": 16.343}, "sites": [["Na", "9d", 0.5, 0, 0.5], ["Y", "9e", 0.5, 0, 0], ["Pd", "3a", 0, 0, 0], ["O", "6c", 0, 0, 0.2631], ["O", "18h", 0.152, 0.848, 0.0676]], "relaxed_in": "r²SCAN", "starting_structure": "a calculated one from the Alexandria database"}, "ground_state": {"method": "r²SCAN", "program": "dft", "energy_above_hull_meV_per_atom": 68, "magnetic_order": "none"}, "notes_on_the_results": {"notes": ["Every transition is moved up by 1.35 eV, which makes the least direct gap 3.22 eV, as in HSE06. That is also its band gap.", "The transition across r²SCAN's least direct gap, at the zone-boundary point k = (0, 0.5, 1), is forbidden or nearly so: its Kane energy 2|p|²/m is under 0.01 eV. The first transition at that point whose mean Kane energy is 1 eV or more lies 1.85 eV higher.", "Direct absorption that is under 1 per μm, but can still matter in a thick piece, begins at the least direct gap of 3.22 eV.", "Some polarisation reaches 1 per μm at 3.72 eV, and at 3.82 eV all of them do, a spread of 0.10 eV. By axis, it is first reached at 3.72 eV across c and 3.82 eV along c.", "Up to 10 eV, the mean ε₂, smoothed by 0.1 eV, has peaks of 4.9 at 5.2 eV, 3.8 at 6.3 eV and 3.4 at 9.4 eV."]}, "run_times": {"this_property": ["HSE06 single point with band energies (15 atoms, 50 k-points, bands at 2 k-points): 23 s on 16 vCPUs (Intel Xeon).", "r²SCAN single point with independent-particle optics (15 atoms, 108 k-points, 129 bands, k·p interpolation between the k-points): 89 s on 4 vCPUs (Intel Xeon).", "r²SCAN single point with independent-particle optics (15 atoms, 108 k-points, 1 k-point for the optics, 42 empty bands): 20 s on 4 vCPUs (Intel Xeon).", "Together these used 13 vCPU-minutes."]}}